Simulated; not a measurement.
{"fragment": "CH3OH", "formula": "CH4O", "covered_by": "cymene*, 1 in the cell, or 0.6 a nm²", "abbreviations": {"cymene": "p-cymene, C10H14"}, "face": "Ru(0001)", "about": "Part of a network of reactions for the thermal atomic layer deposition of Ru on itself. The slab was cut from the crystal at rev-vdW-DF2's lattice (a = 2.711, c = 4.276 Å), and is 6.4 Å thick, with its lowest 50% of atoms held. In rev-vdW-DF2's tests of this slab with Cl, CO and an adatom, a finer k-mesh than the energies' moved an energy of adsorption by up to 0.01 eV (0.5%), a wider cell (where the site was the same) by 0.01 eV (0.6%), and more held layers by 0.07 eV (3.3%), where the percentages are of those energies' mean size.", "method": "Plane-wave PAW DFT in our DFT code. rev-vdW-DF2 made the structures and vibrations, from starts that learned potentials proposed, and r²SCAN+rVV10, optB88-vdW and RPBE are single points on those structures. optB88-vdW is close kin to rev-vdW-DF2, so their agreement shows little. RPBE has no dispersion, so it binds large fragments too weakly, to the slab and to each other. A star marks what is adsorbed. Energies are electronic, with no zero-point energy unless they say so. PET-MAD ran with D3 dispersion. The slab is Ru100, with its lowest 50 atoms held, in a cell of 1.59 nm² by 25 Å, with a dipole correction. Its k-mesh is 2×2 shifted for structures and 3×3 shifted for energies, which are extrapolated from a Gaussian smearing of 0.2 eV. Each energy had a search for lower electronic states. rev-vdW-DF2's also tested for a magnet, and the other methods have spin only where it found one. In a bond or a structure the slab's atoms are marked (s) and the layer's (l), and z is from the slab's highest atom under the layer alone. Atoms count as bonded within 1.22 times the sum of their covalent radii plus 0.1 Å, and hollows of different stacking aren't told apart. Wavenumbers are with the slab held still, so by the reduced mass the stretch of a bond to one of its atoms is too low, by up to about half where that atom is much the lighter. The layer is held still too, so the stretch of a heavy atom's bond to one of its light atoms can be several times too low. The layer's copies are spectators, and whatever the equation names is added to them. Every structure has that same count, which stay whole on the slab but are arranged anew, and its energy is taken against the layer alone, as its own search arranged it, which needn't be the lowest way. What is added can squeeze the spectators into the rest of a small cell, which can cost more than on a wide face at this coverage. Only a metal atom that is added, bare or in a complex, may bond to spectators, and not if one of its ligands is their like. Any other bond to one counts as another species, and so as another step. Whether such a layer would form, or last at a process's temperature, isn't tested here.", "the_layer_alone_in_rev-vdW-DF2": {"copies_by_their_bonds": {"C to 1 Ru (×5); H to 1 Ru": 1}}, "known_errors": ["Against 9 binding energies of H, O and small molecules on Ru, Rh and Ir, derived from measurements, the mean absolute error was 0.33 eV (29% of the mean size) in rev-vdW-DF2, 0.49 (43%) in r²SCAN+rVV10, 0.33 (29%) in optB88-vdW and 0.29 (25%) in RPBE. In rev-vdW-DF2, all of them were too strong. RPBE's error is mostly that of NH₃ and two alkanes, which it binds too weakly or not at all. In rev-vdW-DF2, 7 differences between them of over 0.2 eV (0.61 on average) were 25% off, and 100% had the right sign. So rev-vdW-DF2 missed our pass mark (0.2 eV and 25%, with differences under 50% off and 85% right in sign). Trends between faces are barely tested. No measured case had a halogen, a precursor or a large ligand, or was on Mo or a compound.", "That check is of clean faces. Among spectators only two values were checked, water's binding among O on Ru and CO's barrier to burning among O on Rh (with 0.44 of a layer, against the measured 0.5), and the mean absolute error was 0.18 eV (20% of the mean size) in rev-vdW-DF2, 0.33 (37%) in r²SCAN+rVV10, 0.18 (21%) in optB88-vdW and 0.27 (30%) in RPBE. These are too few for a pass.", "A lower arrangement may exist. A fragment that is no step's reactant has seldom had such a start.", "Of 161 random states and tops on covered faces, a search twice as long from another seed found one lower by over 0.1 eV for 29 (18%), by 1.12 eV at most, and only a higher one for 25. It found one for 1 of the 2 that had none.", "In 14 random cases with no spin in the narrower cells, VASP's r²SCAN+rVV10 gave the saddles' heights over their two ends within 0.008 eV of this program's on average (1.0% of their mean size), and 0.04 eV at worst."], "search": "The learned potential PET-MAD relaxed 73 starts, and then 32 changes to the lowest. Another learned potential relaxed the lowest again. DFT relaxed 4 of the proposed structures.", "reaction": "CH3OH(g) → CH3OH*", "its_energy_eV": {"covered": {"rev-vdW-DF2": -0.68, "r²SCAN+rVV10": -0.84, "optB88-vdW": -0.72, "RPBE": 0.0, "range": "0.84 eV, 150% of their mean size (0.16 eV without RPBE)", "signs": "too near zero to tell"}, "clean": {"rev-vdW-DF2": -0.76, "r²SCAN+rVV10": -0.92, "optB88-vdW": -0.78, "RPBE": -0.12}}, "rise_from_the_clean_face_eV": {"rev-vdW-DF2": 0.08, "r²SCAN+rVV10": 0.08, "optB88-vdW": 0.06, "RPBE": 0.12, "range": "0.06 eV, of values near zero (0.02 eV without RPBE)", "signs": "agree"}, "in_rev-vdW-DF2": {"bonded": "O to 1 Ru", "bonded_on_the_clean_face": "O to 1 Ru", "bonds_to_the_slab_Å": {"O5–Ru(s)": [2.28]}, "own_bonds_Å": {"C1–H2": 1.1, "C1–H3": 1.1, "C1–H4": 1.1, "C1–O5": 1.45, "O5–H6": 0.98}, "bader_charge_e": -0.0, "bader_charges_e": {"C1": 0.44, "H2": 0.04, "H3": 0.02, "H4": 0.02, "O5": -1.06, "H6": 0.55}, "work_function_eV": {"the_layer_alone": 4.25, "with_it": 3.94}, "wavenumbers_cm-1": "60 82 106 169 191 256 507 952 1034 1124 1287 1403 1425 1433 2906 2985 3030 3458", "to_the_nearest_spectators_Å": ["O5–H(l) 2.91"], "structure_Å": "C1 0.00 0.00 3.08; H2 -0.96 -0.51 2.93; H3 0.82 -0.67 2.76; H4 0.12 0.30 4.13; O5 -0.04 1.19 2.25; H6 0.83 1.64 2.29; Ru(s) -0.16 1.05 -0.02; H(l) -2.13 3.18 2.61"}, "notes": ["Some of the clean face's values are from a cell of another width."], "run_times": ["a search for a fragment's layers with the learned potential PET-MAD (244 atoms): 3,726 s on 16 vCPUs (AMD EPYC).", "anneals by molecular dynamics, and relaxations with a learned potential, and not DFT (124 atoms): 136 s on one shared H100.", "relaxations with a learned potential, and not DFT, 2 runs (124 to 130 atoms): 2 to 3 s each on one shared H100.", "rev-vdW-DF2 relaxation of a slab in our DFT code, 9 runs (124 to 130 atoms): 252 to 2,346 s each on 16 vCPUs (AMD EPYC, Intel Xeon).", "a run of our DFT code that needed more memory (124 atoms): 637 s on 16 vCPUs (AMD EPYC).", "rev-vdW-DF2 single point on a slab in our DFT code, with a search for lower electronic states (124 atoms): 344 s on 32 vCPUs (AMD EPYC).", "a search for a fragment's poses with the learned potential PET-MAD (106 atoms): 218 s on 16 vCPUs (AMD EPYC).", "a search for a fragment's poses among spectators with the learned potential PET-MAD (130 atoms): 770 s on 16 vCPUs (Intel Xeon).", "r²SCAN+rVV10 single point on a slab in our DFT code, with a search for lower electronic states, 2 runs (124 to 130 atoms): 339 to 345 s each on 16 vCPUs (AMD EPYC).", "optB88-vdW single point on a slab in our DFT code, with a search for lower electronic states, 2 runs (124 to 130 atoms): 95 to 211 s each on 16 vCPUs (AMD EPYC, Intel Xeon).", "RPBE single point on a slab in our DFT code, with a search for lower electronic states, 2 runs (124 to 130 atoms): 77 to 126 s each on 16 vCPUs (AMD EPYC).", "rev-vdW-DF2 single point on a slab in our DFT code, with a search for lower electronic states, 2 runs (124 to 130 atoms): 85 to 1,894 s each on 16 vCPUs (AMD EPYC, Intel Xeon).", "rev-vdW-DF2 force constants of an adsorbate by finite differences in our DFT code (130 atoms): 1,696 s on 16 vCPUs (Intel Xeon)."]}